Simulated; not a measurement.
{"formula": "Sr4PCl5", "space_group": "Immm", "property": "relaxed structure and formation energy", "method": {"name": "r²SCAN+rVV10", "program": "dft"}, "notes": ["A learned potential took the relaxation's first steps, and DFT finished it. No distortion of lower symmetry was looked for, except any that an order of spins or orbitals brings, so the crystal may be unstable against one.", "The hull is built from a list of measured and predicted phases of these elements, in the same method. Most of those were relaxed by a learned potential and then loosely by DFT, which in a few left the potential's cell as it was.", "A label such as Sr1 counts that element's sites, in the structure's order.", "The formation energy is relative to fcc Sr (ferromagnetic in r²SCAN+rVV10, unlike the real metal; the moments lower that metal by about 8 meV per Sr atom), black P (measured enthalpies usually start from red P or else from white P, which lies higher) and Cl₂ molecules.", "The gap of a halide in r²SCAN+rVV10 is typically 25 to 35% too narrow, by our tests."], "caution": "Some of these results are doubtful; see the notes after them.", "structure": {"cell": {"a": 4.444, "b": 7.999, "c": 16.793}, "sites": [["Sr", "4g", 0, 0.2534, 0], ["Sr", "4i", 0, 0, 0.3168], ["P", "2c", 0.5, 0.5, 0], ["Cl", "2b", 0, 0.5, 0.5], ["Cl", "8l", 0, 0.2508, 0.1729]], "relaxed_in": "r²SCAN+rVV10", "before_relaxation": {"source": "a calculated one from the Alexandria database", "space_group": "C2/m", "cell": {"a": 18.649, "b": 4.416, "c": 8.477, "beta": 108.48}, "sites": [["Sr", "4i", 0.1699, 0, 0.1312], ["Sr", "4i", 0.4999, 0, 0.7574], ["P", "2a", 0, 0, 0], ["Cl", "2c", 0, 0, 0.5], ["Cl", "4i", 0.33, 0, 0.1124], ["Cl", "4i", 0.3326, 0, 0.6489]]}}, "values": {"formation_energy_eV_per_atom": -2.528, "energy_above_hull_meV_per_atom": 28, "cohesive_energy_eV_per_atom": 4.32, "band_gap_eV": 2.15, "gap_is_direct": true, "least_direct_gap_eV": 2.15, "density_g_per_cm3": 3.11, "volume_Å3_per_atom": 29.85, "magnetic_order": "none", "dimensions_of_bonding": 3, "is_polar": false, "nearest_neighbours_Å": {"Sr–Cl": 2.9, "Sr–P": 2.97}, "neighbours": {"Sr1": "4 Cl (2 at 2.90 and 2 at 3.01 Å) and 2 P at 2.97 Å [SrCl₄P₂ octahedron, angles 84 to 97°]", "Sr2": "6 Cl (4 at 2.99 and 2 at 3.14 Å) and 1 P at 3.08 Å", "P": "6 Sr (4 at 2.97 and 2 at 3.08 Å)", "Cl1": "4 Sr at 3.01 Å", "Cl2": "4 Sr (1 at 2.90, 2 at 2.99 and 1 at 3.14 Å)"}, "shortest_distances_of_other_pairs_Å": {"Sr–Sr": 3.95}, "lowest_mixture_of_other_formulas": [{"formula": "SrCl2", "space_group": "Pnma", "share_of_atoms": 0.6, "formation_energy_eV_per_atom": -2.932, "structure_is_by_analogy": true}, {"formula": "Sr2PCl", "space_group": "I4_1/amd", "share_of_atoms": 0.4, "formation_energy_eV_per_atom": -1.99, "structure_is_from": "our own calculations"}], "energy_above_that_mixture_meV_per_atom": 28}, "notes_on_the_results": {"notes": ["The crystal's relaxation moved far from the starting structure.", "The crystal's relaxation began in space group C2/m with 10 atoms in the primitive cell, and ended within 0.03 Å of the higher symmetry of space group Immm.", "Through its 2 P and 4 Cl, Sr1 shares edges with 8 Sr, and corners with 6 Sr (Sr–Cl/P–Sr 141 to 180°). Through its 1 P and 6 Cl, Sr2 shares edges with 10 Sr, and corners with 3 Sr.", "The SrCl₂ in the mixture lies 9 meV per atom below a measured form, which is in space group Fm-3m (COD 1541509).", "No other structure of this formula was found to lie lower.", "No moments survive from a start with parallel spins.", "The band gap is direct, at Γ."], "on_the_method": {"known_error": "On compounds with a large volume per atom in our tests, it missed measured formation enthalpies by 0.06 eV per atom and volumes by 1.7% on average. Its competing phases and elements may have used any of our builds. Put on one zero, their energies agreed within 0.13 meV per atom in nine of ten, but about one magnetic run in fifty ended in another state."}}, "run_times": {"relaxation_and_ground_state": ["The learned potential PET-MAD, first guess at the structure, which DFT may not use (10 atoms): 9 s on 4 vCPUs (AMD EPYC).", "r²SCAN+rVV10 single point (10 atoms, 36 k-points, spin-polarised): 12 s on 4 vCPUs (AMD EPYC).", "r²SCAN+rVV10 relaxation, 3 runs (10 atoms): from 7 s (36 k-points, 4 steps) to 12 s (135 k-points, 2 steps) on 16 vCPUs (AMD EPYC), summing to 29 s.", "r²SCAN+rVV10 single point with band energies (10 atoms, 36 k-points, bands at 85 k-points): 7 s on 16 vCPUs (AMD EPYC).", "r²SCAN+rVV10 single point with band energies (10 atoms, 36 k-points, bands at 5 k-points): 8 s on 4 vCPUs (AMD EPYC).", "Together these used 12 vCPU-minutes."]}}